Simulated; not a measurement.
{"film": "amorphous In–Ga–Zn oxide (In:Ga:Zn = 2:1:1)", "defect": "an oxygen vacancy", "series": "Oxygen vacancies in amorphous In–Ga–Zn oxide (In:Ga:Zn = 2:1:1), from site to site", "method": "Plane-wave PAW DFT in our DFT code, at the one k-point (¼, ¼, ¼) and at the film's own fixed lattice. r²SCAN found the structures, with the middle of a smooth cutoff at 330 eV in the searches and then at 540 eV. HSE06, DD-PBE0 and HISS are single points at those structures, at 510 eV. DD-PBE0 has 1/ε∞ = 0.267 of exact exchange, by the film's calculated ε∞, and HISS is a double range-separated hybrid. An even number of electrons was relaxed without spin, and then tested for a lower magnetic state in r²SCAN, but in the hybrids only at saddles with a narrow gap. \"HSE06, relaxed\" is no single point, but has each structure converged again in HSE06. At each charge DFT relaxed starting structures about the site, and for a full shell that stayed there a learned potential proposed more. The lowest form at the site was taken, which needn't be the lowest in the cell. Where hops were searched, it then settled, step by step, into any lower minimum that it reaches with its electrons kept, either over less than 0.2 eV or, if that minimum is no hop away, by a way no higher than its lowest hop. Values are for the settled form unless they say otherwise. A vacancy lies at that O site of the perfect film which is left over when all O are matched to those by the least movement, so it can move while trapped electrons stay on some of the same metals. An ionised one often settles at another site, and its main level then includes that move. Annealing, which wasn't done, would let an ionised one find lower sites and the glass close up further about it, and so raise its levels. A formation energy has the Fermi level at the conduction edge, counts O from ½O₂ and H from ½H₂ at rest, and has Kumagai and Oba's correction for a charge's images. A level (q/q′) is the Fermi level at which those charges tie. Levels are counted from the same method's conduction edge in the perfect cell, with its atoms at rest, so a negative one is in the gap and a positive one in the band. That edge is at Γ, from a 2×2×2 mesh. Electrons that spread over more than a quarter of the atoms are the band's, and give no value. Atoms' shares and charges, lengths and harmonic wavenumbers are r²SCAN's. A free energy adds the ideal gas and three modes for each atom that comes or goes, and no other change in the film's vibrations or edges. To see whether the glass itself had relaxed, each full shell's form was undone, with any missing O put back in the best of up to 25 holes. A form one hop away wasn't, and may include such a gain. It's the end of one of the lowest few hops, and others may end lower. In, Ga and Zn count as bonded to O within 2.65, 2.35 and 2.5 Å, and to H within 2.45, 2.2 and 2.25. A bond to O is broken or made if it passes that by 0.15 Å on both sides. Coordinates are in Å from the O, the vacant site, the H or the middle of two H.", "film's_making": "The film is modelled by 8 cubic, periodic and stoichiometric cells of 171 atoms, with no surface and no hydrogen of their own. A learned potential cooled each from a melt, at 10 K/ps from 1,900 to 700 K, at no pressure. r²SCAN relaxed the cells to zero pressure, though a cube keeps a shear stress of about 1 GPa, and aged them: it put a vacancy (neutral, and +2) or a proton at each O, or a hydride beside each metal atom, relaxed, undid that and relaxed again, and kept any form that was over 0.04 eV lower with no O–O or metal–metal bond. A wider search can still find lower ones. A sputtered or ALD film isn't made so, and its structure may differ.", "known_errors": "At 34 sites r²SCAN's search was repeated with twice the effort and another seed. Of their 60 forms, 49 kept their energy within 0.05 eV. Seven came out lower, by up to 0.4 eV (about 30% of r²SCAN's gap), and four higher, by up to 0.75. Forms in five compositions were relaxed again in cells eight times as large, in r²SCAN at the lower cutoff and with no new search. Some bare vacancies then gave their electrons to the band, and fell by 0.4 to 1.5 eV (30% of r²SCAN's gap or more), so the small cell can hold forms that a film wouldn't. They were all three neutral ones whose filled level lay within 0.3 eV of the conduction edge, three of 13 from there to 0.7, and seven of nine at +1 within 0.6, but none of 13 deeper forms. With electrons kept at the defect, 39 levels moved by 0.05 eV (root mean square; 4% of that gap), and 81 formation energies by 0.06, but 20 others, in which more than five atoms move over 0.5 Å, by 0.18 (15%). At the same structures, 16 r²SCAN levels differed in VASP by 0.04 eV, and 40 formation energies by 0.07 (root mean squares; 3 and 5% of the gap). From each method's conduction edge, 29 levels lay on average 0.57 eV higher in r²SCAN than in the RPA with G₀W₀'s edge, and 0.40 higher in HSE06 (19 and 14% of G₀W₀'s gap). DD-PBE0's and HISS's differed from the RPA's by 2 and 5% of it (root mean squares), though their gaps are 17% wider. Where the ionised vacancy barely stays at its site, how far it settles depends on the search. ", "lab_check": "We found no measured thermodynamic level or formation energy of this defect in an amorphous film, so those and their trends with composition are unchecked. In crystalline ZnO, each method makes the vacancy deep, with no stable +1 charge, as is observed. Its filled level's depth there was 32% (1.0 eV) less than its absorption peak's energy in HSE06, which misses our bar of 0.8 eV, and 9 to 11% less in DD-PBE0 and HISS. With no bar set, 53 neutral vacancies' filled levels in amorphous InGaZnO₄ were compared with the mean optical depths of states in two sorts of transistor, which were put down to vacancies only by comparison with DFT. On average HSE06's were 17 and 31% too shallow, DD-PBE0's 36 and 13% too deep, and HISS's within 15%. HSE06's gap of amorphous InGaZnO₄ is 21% under measured ones, and DD-PBE0's and HISS's are 8 to 9% over.", "cell": {"atoms": "In36 Ga18 Zn18 O99", "side_Å": 13.0, "film's_density_g/cm³": 6.1}, "site": "cell 3, site 80 (In2Ga), an O that was chosen at random, apart from its cell's others", "that_O_in_the_perfect_film": {"its_metals_(and_how_many_O_each_has)": "Ga at 1.90 Å (4 O), In at 2.12 Å (5 O), In at 2.14 Å (6 O)", "Bader_charge_e": -1.29, "electron's_potential_energy_over_the_mean_at_O_eV": -0.25, "atoms_within_3.5_Å_xyz": "O 0.00 0.00 0.00; Ga 1.60 -0.85 -0.59; In 0.34 0.38 2.06; In -1.39 -1.09 -1.21; In 1.22 2.25 -0.75; O 2.60 0.65 -0.86; O 0.17 1.41 -2.44; O 1.00 -1.59 -2.15; O -0.38 -1.56 2.53; O -0.89 -2.87 0.10; O 0.93 2.47 1.46; O 2.22 -2.11 0.54; O -2.51 0.59 -1.94; Ga -1.49 2.08 -2.26"}, "cell's_gap_eV": {"r²SCAN": 1.32, "HSE06": 2.39, "DD-PBE0": 3.25, "HISS": 3.36, "HSE06, relaxed": 2.46}, "calculated_static_permittivity_in_the_correction": 13.8, "charges": [{"charge": "+2", "starting_structures": "26, of which 12 went to another place or bonding", "has_settled_at_another_O_site": {"its_metals_(and_how_many_O_each_has)": "Ga at 1.82 Å (4 O), Ga at 2.00 Å (5 O), In at 2.11 Å (6 O)", "Bader_charge_e": -1.31, "electron's_potential_energy_over_the_mean_at_O_eV": 0.3}, "from_the_chosen_site_Å": 2.82, "film's_change": {"furthest_move": "O by 2.18 Å", "move_over_0.5_Å": "9 O, 4 Zn, 1 In and 1 Ga", "bonds_broken": "4 In–O, 2 Ga–O and 4 Zn–O", "bonds_made": "5 In–O, 2 Ga–O and 4 Zn–O"}, "atoms_within_3.5_Å_xyz": "Ga -0.44 -1.58 0.31; O 1.25 -0.93 0.83; O -1.96 -0.48 0.77; Ga 1.81 0.86 0.93; O 0.39 2.01 0.94; In -1.61 1.63 0.10; O -1.27 -2.00 -1.29; O 2.42 1.04 -0.87; O 1.49 -2.24 -1.45; Zn 2.77 -0.92 -1.04; O -2.61 0.60 -1.62; O -0.53 2.77 -1.38; In 0.02 -1.59 -2.93; O -0.32 -3.02 1.39; O -0.04 0.42 -3.34", "formation_energy_eV": {"r²SCAN": 1.92, "HSE06": 1.9, "DD-PBE0": 2.62, "HISS": 2.58, "HSE06, relaxed": 2.02}, "of_which_the_images'_correction_in_r²SCAN_eV": 0.32, "formation_energy_at_the_chosen_site,_before_it_settles_eV": {"r²SCAN": 3.38, "HSE06": 3.58, "DD-PBE0": 4.36, "HISS": 4.73, "HSE06, relaxed": 3.64}}, {"charge": "+1", "starting_structures": "5, of which 4 gave electrons to the conduction band", "trapped_electrons": {"of_the_highest_filled_level": "In with 4 O has 20% (and gains 0.38 e), Ga with 3 O has 16% (and gains 0.32 e)", "closest_of_those_metals": "In–Ga at 2.96 Å, against 3.18 in the perfect film"}, "film's_change": {"furthest_move": "O by 0.43 Å", "bonds_broken": "1 In–O", "bonds_made": "1 In–O"}, "trapped_electrons'_Kohn–Sham_level_eV": {"r²SCAN": -0.7, "HSE06": -1.26, "DD-PBE0": -2.04, "HISS": -1.86, "HSE06, relaxed": -1.21}, "formation_energy_eV": {"r²SCAN": 4.2, "HSE06": 4.26, "DD-PBE0": 4.68, "HISS": 5.08, "HSE06, relaxed": 4.34}, "of_which_the_images'_correction_in_r²SCAN_eV": 0.08}, {"charge": "0", "starting_structures": "34, of which 4 gave electrons to the conduction band", "trapped_electrons": {"of_the_highest_filled_level": "In with 5 O has 20% (and gains 0.55 e), In with 4 O has 20% (and gains 0.56 e)", "closest_of_those_metals": "In–In at 3.18 Å, against 3.98 in the perfect film"}, "film's_change": {"furthest_move": "Ga by 0.94 Å", "move_over_0.5_Å": "1 Ga, 4 O, 3 In and 1 Zn", "bonds_broken": "3 In–O and 1 Zn–O", "bonds_made": "3 In–O, 2 Ga–O and 1 Zn–O"}, "atoms_within_3.5_Å_xyz": "In 0.05 0.19 1.61; In -0.86 -0.91 -1.23; O 0.09 1.25 -2.31; In 1.27 2.24 -0.78; O 2.57 0.60 -0.66; Ga 2.41 -1.17 -0.94; O 0.87 2.43 1.33; O 1.17 -1.50 -2.24; O -0.74 -1.80 2.32; O -0.64 -3.06 0.00; O -2.52 0.51 -1.97; O 1.88 -0.19 2.74; O 2.38 -2.30 0.45; Ga -1.57 2.04 -2.21; O -1.08 3.21 -0.82; O -1.00 1.24 3.11", "trapped_electrons'_Kohn–Sham_level_eV": {"r²SCAN": -0.86, "HSE06": -1.42, "DD-PBE0": -2.19, "HISS": -1.91, "HSE06, relaxed": -1.45}, "formation_energy_eV": {"r²SCAN": 3.78, "HSE06": 3.5, "DD-PBE0": 3.54, "HISS": 3.87, "HSE06, relaxed": 3.53}}], "level_(+2/0)_from_the_conduction_edge_eV": {"r²SCAN": 0.93, "HSE06": 0.8, "DD-PBE0": 0.46, "HISS": 0.64, "HSE06, relaxed": 0.75}, "stable_charge_at_the_conduction_edge,_before_any_hop": {"r²SCAN": "+2", "HSE06": "+2", "DD-PBE0": "+2", "HISS": "+2", "HSE06, relaxed": "+2"}, "those_methods_agree_on_it": true, "levels_with_every_charge_at_the_chosen_site_eV": {"(+2/0)": {"r²SCAN": 0.2, "HSE06": -0.04, "DD-PBE0": -0.41, "HISS": -0.43, "HSE06, relaxed": -0.06}, "(+2/+1)": {"r²SCAN": 0.82, "HSE06": 0.68, "DD-PBE0": 0.32, "HISS": 0.35, "HSE06, relaxed": 0.7}, "(+1/0)": {"r²SCAN": -0.42, "HSE06": -0.75, "DD-PBE0": -1.13, "HISS": -1.21, "HSE06, relaxed": -0.82}}, "correlation_energy_U_there,_the_second_electron's_level_less_the_first's_eV": {"r²SCAN": -1.23, "HSE06": -1.43, "DD-PBE0": -1.45, "HISS": -1.56, "HSE06, relaxed": -1.52}, "notes": ["At charge +2, a plain relaxation, as the O left it, took the vacancy to another site, and lower than its form at the chosen site settled, so it settled from there instead.", "At charge +2, the film doesn't go back once the defect is undone, but in r²SCAN stays 0.20 eV over where it began.", "At charge +1, the program warns of unconfirmed_state in relaxed HSE06."], "note_on_the_runs": "A run of rough relaxations has up to four, with the time of all and the steps of the longest.", "run_times": ["rough r²SCAN relaxations of a search, in our DFT code, 40 runs (170 to 171 atoms): 52 to 954 s each on 8 vCPUs (AMD EPYC).", "relaxations with a learned potential, and not DFT, 2 runs (170 atoms): 6 to 8 s each on one shared H100.", "r²SCAN relaxation and single point, in our DFT code, 7 runs (170 to 171 atoms): 215 to 614 s each on 8 vCPUs (AMD EPYC, Intel Xeon).", "single points in HSE06, DD-PBE0, HISS, with the search for lower states, in our DFT code, 2 runs (170 atoms): 53 to 217 s each on one H100.", "HSE06 relaxation and single point, in our DFT code, 2 runs (170 atoms): 22 to 74 s each on one H100.", "rough r²SCAN relaxations of a search, in our DFT code, 10 runs (170 to 171 atoms): 144 to 1,341 s each on 4 vCPUs (AMD EPYC, Intel Xeon).", "single points in HSE06, DD-PBE0, HISS, with the search for lower states, in our DFT code, 3 runs (170 to 171 atoms): 40 to 45 s each on one H200.", "HSE06 relaxation and single point, in our DFT code, 3 runs (170 to 171 atoms): 22 to 24 s each on one H200.", "the molecule O₂ in each method, in our DFT code (2 atoms): 291 s on 8 vCPUs (AMD EPYC).", "r²SCAN force constants by finite differences, in our DFT code (171 atoms): 245 s on 8 vCPUs (AMD EPYC).", "single points in r²SCAN, HSE06, DD-PBE0, HISS, with the search for lower states, in our DFT code (171 atoms): 134 s on one H200.", "single points in HSE06, with the search for lower states, in our DFT code (171 atoms): 36 s on one H200."]}